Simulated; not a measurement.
{"formula": "MoAl3", "space_group": "C2/m", "property": "Bader charges", "method": {"name": "r²SCAN, with Bader's analysis of the density", "program": "our DFT code", "known_error": "In our tests on over 100 crystals, our DFT code's and VASP's mean charges of an element differed by 0.01 e in the median, and by about 0.3 e at most, in perchlorates, where our DFT code's match a calculation with all the electrons."}, "notes": ["Sites are numbered by element in the order of the structure's list, and are given only where an element's atoms differ by 0.05 e or more.", "A Bader charge is not an oxidation state: in a salt it's usually smaller, and in an alloy it also counts how the atoms share the space.", "Our own script averages the atoms' charges, and gives any maximum of the density on a bond between two like atoms of a non-metal or metalloid to those atoms.", "Electrons between the atoms, as in an electride, count as an atom's unless the density has a maximum there.", "The remaining notes are on the crystal's structure and ground state.", "A measured crystal that otherwise matches it is reported with a distortion to a lower symmetry, which the calculated one lacks."], "caution": "The crystal's structure or ground state is in some doubt; see the notes after the results.", "values": {"mean_charges_e": {"Mo": -2.48, "Al": 0.83}, "charges_of_unlike_sites_e": {"Mo1": -2.32, "Mo2": -2.65, "Al1": 0.72, "Al2": 0.86, "Al3": 0.85, "Al4": 1.16, "Al5": 0.56, "Al6": 0.82}, "mean_basin_volumes_Å3": {"Mo": 27.1, "Al": 10.9}}, "structure": {"cell": {"a": 16.374, "b": 3.585, "c": 8.345, "beta": 102.07}, "sites": [["Mo", "4i", 0.0734, 0, 0.1788], ["Mo", "4i", 0.3048, 0, 0.272], ["Al", "4i", 0.0655, 0, 0.6776], ["Al", "4i", 0.1875, 0, 0.9698], ["Al", "4i", 0.1889, 0, 0.4798], ["Al", "4i", 0.3124, 0, 0.7795], ["Al", "4i", 0.4343, 0, 0.5798], ["Al", "4i", 0.4401, 0, 0.0842]], "relaxed_in": "r²SCAN", "starting_structure": "a calculated one from the Alexandria database"}, "ground_state": {"method": "r²SCAN", "program": "our DFT code", "energy_above_hull_meV_per_atom": 0, "magnetic_order": "none"}, "notes_on_the_results": {"notes": ["The remaining notes are on the crystal's structure and ground state.", "An estimate puts this formula's other structure higher. It rests on a stored DFT result in VASP's r²SCAN, shifted by a fit to the scale of our DFT code's r²SCAN. Only the shift depends on a structure that a learned potential relaxed.", "The ground state's bands, in r²SCAN, touch or overlap only slightly, and that functional can close a real gap."]}, "run_times": {"this_property": ["Our DFT code, r²SCAN single point with Bader charges (16 atoms, 450 k-points): 35 s on 16 vCPUs (AMD EPYC)."]}}